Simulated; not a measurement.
{"material": "amorphous Hf₆₇La₁₈Y₁₅ oxynitride with 24% N", "family": "amorphous high-κ oxides", "design": {"base": "Hf", "second": "Y", "second_percent": 15, "third": "La", "third_percent": 18, "fourth": null, "fourth_percent": 0, "nitrogen": 24}, "nominal_atomic_percent": {"Hf": 25.39, "La": 6.82, "N": 14.9, "O": 47.19, "Y": 5.69}, "method": "One cell of this glass, which learned potentials quenched from the melt and DFT then relaxed. One cell's values scatter about the glass's. Springs kept the hot anions from pairing. So fast a quench leaves more disorder than a real glass has, and the composition may really crystallise or unmix. VASP then calculated the cells in r²SCAN+rVV10 at one k-point, without spin. A cell counts as relaxed if no force is over 0.15 eV/Å. A learned potential proposes how the ions follow a strain or a field, and directions in which it slides are pinned. That can leave one cell's modulus a fifth too high. The moduli are Voigt's averages, an upper bound. Neighbours are counted within 1.32 times the cation's usual distance to its three nearest anions, and their means are over the cations. The mean bond length averages each kind of bond's median. The formation energy is from the elements' crystals and molecules, whose runs had their own cutoff and k-meshes, with no correction. The electrons' responses are plain r²SCAN's. The spectrum is of independent electrons on a finer mesh, with the empty bands raised by HSE06's shift. Tauc's line is fitted where α is 30,000 to 200,000 per cm, and no gap is given where it ends well below the cells' lowest transitions. The index is at 633 nm, from ε∞ in a finite field, with that spectrum's dispersion.", "check_against_measurements": {"summary": "Against measurements on dense films and bulk glasses of oxides and oxynitrides, this method's mean error, and its root-mean-square error in a change, were: density 1% low and 5% (45 cases); Young's modulus 18% low and 21% (29 cases); index 1% high and 3% (34 cases); dielectric constant κ 3% low and 37% (76 cases); Tauc gap 13% low and 23% (31 cases, and 1 with no value). Over amorphous materials of all sorts, they were 1% high and 2% for 50 bond lengths, and 1% high and 13% for 53 coordination numbers. No formation energy or thermal conductivity was compared.", "properties": {"density": {"bar": "met", "least_change_taken_as_resolved": "12%"}, "Young's modulus": {"bar": "missed, with an error in a change of 21% (23% among films), against a bar of 11% and 64% for predicting no change", "least_change_taken_as_resolved": "26%"}, "refractive index": {"bar": "missed, with an error in a change of 4.1% among films, against a bar of 3.5% and 19% for predicting no change", "least_change_taken_as_resolved": "7%"}, "dielectric constant κ": {"bar": "missed, with an error in a change of 37% (45% among films), against a bar of 15% and 90% for predicting no change", "least_change_taken_as_resolved": "57%"}, "Tauc gap": {"bar": "missed, with an error in a change of 23%, against a bar of 9% and 39% for predicting no change", "least_change_taken_as_resolved": "26%"}, "mean bond length": {"bar": "missed, with an error in a change of 2.7% among films, against a bar of 2% and 22% for predicting no change", "least_change_taken_as_resolved": "4%"}, "mean coordination number": {"bar": "missed, with an error in a change of 13% (15% among films), against a bar of 10% and 69% for predicting no change", "least_change_taken_as_resolved": "17%"}}}, "atoms_in_the_cell": {"Hf": 26, "La": 6, "N": 15, "O": 46, "Y": 5}, "density_g_per_cm3": 8.316, "youngs_modulus_gpa": 136.65, "mean_coordination": 6.162, "mean_bond_length_angstrom": 2.22, "formation_energy_ev_per_atom": -3.218, "static_dielectric_constant": 21.342, "refractive_index": 2.229, "tauc_gap_ev": 3.273, "bulk_modulus_gpa": 119.246, "shear_modulus_gpa": 52.196, "electronic_dielectric_constant": 4.734, "hse06_gap_between_levels_at_gamma_ev": 3.586, "failures": [], "structure_from_the_learned_potential": {"cubic_cell_side_angstrom": 11.114, "positions_angstrom": {"Hf": [[7.172, 8.941, 9.464], [10.695, 3.304, 10.491], [4.585, 0.616, 4.225], [5.355, 6.125, 9.289], [4.329, 9.078, 8.774], [3.531, 6.202, 0.557], [10.132, 6.029, 2.663], [2.893, 8.552, 3.493], [10.035, 10.266, 9.717], [7.474, 4.35, 3.233], [5.286, 3.55, 7.584], [10.503, 1.554, 7.624], [1.379, 3.93, 1.931], [6.596, 6.888, 6.52], [2.552, 3.548, 9.966], [0.866, 8.769, 0.719], [5.302, 0.729, 9.358], [7.925, 2.496, 9.289], [8.084, 8.088, 1.187], [9.628, 8.091, 6.503], [7.08, 2.266, 5.458], [4.595, 9.151, 0.832], [1.077, 6.158, 5.187], [4.883, 5.067, 4.92], [7.47, 5.213, 0.219], [7.488, 10.803, 6.899]], "La": [[10.282, 2.238, 4.2], [1.365, 6.833, 8.986], [1.638, 10.097, 6.507], [8.285, 0.799, 1.387], [2.296, 2.866, 5.945], [1.763, 0.618, 2.177]], "N": [[6.056, 10.286, 8.055], [4.35, 9.947, 3.256], [6.441, 0.225, 5.093], [1.266, 9.409, 2.718], [6.517, 1.864, 7.756], [1.151, 2.387, 0.49], [8.117, 6.085, 2.016], [5.912, 7.782, 8.195], [5.154, 5.516, 7.114], [7.42, 7.16, 10.518], [8.947, 2.056, 6.137], [7.038, 4.411, 5.381], [3.056, 4.254, 0.902], [4.278, 7.743, 10.408], [5.599, 10.135, 10.521]], "O": [[8.853, 9.116, 8.215], [3.686, 7.411, 2.117], [3.415, 5.398, 9.551], [6.22, 8.399, 1.803], [0.535, 1.319, 6.034], [0.951, 2.273, 8.941], [2.968, 0.523, 5.311], [6.68, 1.64, 10.645], [4.203, 1.642, 2.585], [10.323, 0.492, 2.743], [0.199, 10.676, 0.151], [4.769, 2.933, 5.566], [2.696, 9.978, 0.417], [10.455, 9.747, 5.719], [7.848, 2.311, 3.533], [3.484, 10.998, 8.633], [0.847, 4.697, 9.781], [8.244, 9.661, 2.699], [11.041, 8.514, 9.94], [3.849, 1.909, 10.464], [5.438, 5.323, 0.22], [8.496, 6.434, 6.992], [1.669, 7.002, 0.274], [3.441, 3.109, 8.092], [9.458, 1.542, 10.59], [8.791, 4.085, 10.435], [0.352, 10.905, 8.407], [7.665, 8.783, 5.84], [2.136, 7.935, 5.199], [10.66, 4.533, 1.266], [2.873, 5.138, 5.151], [8.456, 9.788, 10.985], [9.459, 4.565, 3.938], [0.321, 4.393, 5.913], [10.211, 7.938, 1.669], [1.457, 2.646, 3.456], [0.164, 7.041, 6.935], [9.708, 3.291, 8.345], [5.597, 7.069, 4.75], [7.177, 3.493, 1.391], [2.657, 8.496, 7.91], [8.85, 0.531, 8.391], [6.486, 4.251, 9.199], [10.237, 7.226, 4.486], [5.398, 4.485, 3.094], [1.001, 5.701, 3.187]], "Y": [[6.44, 9.105, 3.928], [10.278, 9.47, 3.529], [4.992, 3.083, 1.17], [1.888, 0.509, 10.008], [9.261, 4.495, 6.406]]}}, "structure_relaxed_by_dft": {"cubic_cell_side_angstrom": 11.108, "positions_angstrom": {"Hf": [[7.157, 8.937, 9.466], [10.684, 3.306, 10.5], [4.582, 0.644, 4.237], [5.323, 6.084, 9.252], [4.295, 9.065, 8.793], [3.537, 6.215, 0.561], [10.138, 6.036, 2.668], [2.91, 8.538, 3.524], [10.012, 10.284, 9.736], [7.466, 4.362, 3.212], [5.353, 3.527, 7.511], [10.504, 1.554, 7.617], [1.404, 3.932, 1.917], [6.561, 6.934, 6.504], [2.556, 3.547, 9.934], [0.861, 8.771, 0.734], [5.269, 0.735, 9.325], [7.928, 2.464, 9.295], [8.098, 8.093, 1.189], [9.606, 8.079, 6.499], [7.123, 2.238, 5.42], [4.597, 9.16, 0.851], [1.065, 6.156, 5.203], [4.864, 5.078, 4.893], [7.458, 5.216, 0.196], [7.487, 10.794, 6.91]], "La": [[10.322, 2.296, 4.191], [1.295, 6.826, 9.025], [1.648, 10.095, 6.547], [8.308, 0.804, 1.427], [2.306, 2.858, 5.969], [1.797, 0.615, 2.194]], "N": [[6.039, 10.265, 8.042], [4.339, 9.963, 3.231], [6.441, 0.212, 5.067], [1.282, 9.398, 2.742], [6.559, 1.815, 7.712], [1.148, 2.382, 0.494], [8.12, 6.092, 2.004], [5.876, 7.773, 8.199], [5.17, 5.507, 7.086], [7.432, 7.161, 10.508], [8.985, 2.071, 6.123], [7.017, 4.363, 5.368], [3.062, 4.25, 0.856], [4.287, 7.731, 10.423], [5.559, 10.142, 10.502]], "O": [[8.827, 9.14, 8.205], [3.689, 7.414, 2.131], [3.383, 5.415, 9.524], [6.23, 8.42, 1.797], [0.549, 1.324, 6.032], [0.987, 2.276, 8.911], [2.952, 0.495, 5.299], [6.654, 1.634, 10.624], [4.24, 1.643, 2.569], [10.348, 0.502, 2.772], [0.184, 10.671, 0.176], [4.758, 2.903, 5.522], [2.671, 9.947, 0.389], [10.461, 9.743, 5.759], [7.899, 2.308, 3.502], [3.459, 10.994, 8.606], [0.841, 4.68, 9.76], [8.257, 9.665, 2.7], [10.993, 8.508, 9.972], [3.826, 1.89, 10.466], [5.428, 5.296, 0.174], [8.446, 6.433, 6.965], [1.656, 6.99, 0.302], [3.531, 3.084, 8.098], [9.473, 1.523, 10.588], [8.774, 4.058, 10.435], [0.345, 10.906, 8.429], [7.656, 8.79, 5.824], [2.116, 7.945, 5.233], [10.661, 4.531, 1.264], [2.864, 5.149, 5.187], [8.418, 9.791, 10.974], [9.439, 4.594, 3.947], [0.317, 4.368, 5.902], [10.209, 7.946, 1.698], [1.511, 2.667, 3.46], [0.118, 6.985, 6.956], [9.717, 3.286, 8.36], [5.546, 7.087, 4.738], [7.184, 3.498, 1.389], [2.614, 8.467, 7.959], [8.848, 0.548, 8.394], [6.485, 4.222, 9.161], [10.227, 7.225, 4.501], [5.395, 4.522, 3.064], [1.011, 5.701, 3.197]], "Y": [[6.443, 9.124, 3.914], [10.284, 9.483, 3.561], [4.999, 3.066, 1.123], [1.877, 0.512, 10.016], [9.263, 4.504, 6.433]]}}, "run_times": ["melt and quench on the learned potential PET-MAD-S 1.6 (with VASP's single points, to correct its pressure), 6 runs (98 to 103 atoms): 7,326 to 11,008 s each on 4 vCPUs (AMD EPYC).", "r²SCAN+rVV10 relaxation in VASP, 6 runs (98 to 103 atoms): 544 to 2,136 s each on 16 vCPUs (AMD EPYC, Intel Xeon).", "r²SCAN response to a field in VASP, 4 runs (98 to 103 atoms): 3,270 to 4,298 s each on 16 vCPUs (AMD EPYC).", "r²SCAN+rVV10 force constants in VASP, 4 runs (98 to 103 atoms): 764 to 1,882 s each on 16 vCPUs (AMD EPYC, Intel Xeon).", "r²SCAN+rVV10 elastic constants in VASP, 6 runs (98 to 103 atoms): 1,456 to 5,692 s each on 16 vCPUs (AMD EPYC, Intel Xeon).", "HSE06 levels in VASP, 4 runs (98 to 103 atoms): 325 to 595 s each on 16 vCPUs (Intel Xeon).", "r²SCAN optical spectrum in VASP, 4 runs (98 to 103 atoms): 781 to 1,309 s each on 16 vCPUs (AMD EPYC, Intel Xeon)."]}